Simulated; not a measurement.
{"formula": "BaAu3", "space_group": "R-3m", "property": "Bader charges", "method": {"name": "r²SCAN, with Bader's analysis of the density", "program": "our DFT code", "known_error": "In our tests on over 100 crystals, our DFT code's and VASP's mean charges of an element differed by 0.01 e in the median, and by about 0.3 e at most, in perchlorates, where our DFT code's match a calculation with all the electrons."}, "notes": ["Sites are numbered by element in the order of the structure's list, and are given only where an element's atoms differ by 0.05 e or more.", "A Bader charge is not an oxidation state: in a salt it's usually smaller, and in an alloy it also counts how the atoms share the space.", "Our own script averages the atoms' charges, and gives any maximum of the density on a bond between two like atoms of a non-metal or metalloid to those atoms.", "Electrons between the atoms, as in an electride, count as an atom's unless the density has a maximum there.", "The values leave out spin–orbit coupling."], "structure": {"cell": {"a": 4.739, "c": 16.215}, "sites": [["Ba", "3a", 0, 0, 0], ["Au", "3b", 0, 0, 0.5], ["Au", "6c", 0, 0, 0.2053]], "relaxed_in": "r²SCAN", "starting_structure": "a calculated one from the Alexandria database"}, "values": {"mean_charges_e": {"Ba": 1.4, "Au": -0.47}, "charges_of_unlike_sites_e": {"Au1": -0.32, "Au2": -0.54}, "mean_basin_volumes_Å3": {"Ba": 27.1, "Au": 26.0}}, "ground_state": {"method": "r²SCAN", "program": "our DFT code", "energy_above_hull_meV_per_atom": 47, "magnetic_order": "none"}, "notes_on_the_results": {"notes": ["The remaining notes are on the crystal's structure and ground state.", "Another structure of this formula, one from Alexandria in space group Pnma, lies 18 meV per atom below the crystal."]}, "run_times": {"this_property": ["Our DFT code, r²SCAN single point with Bader charges (4 atoms, 1,960 k-points): 42 s on 4 vCPUs (Intel Xeon)."]}}